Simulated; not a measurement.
{"property": "binding energies and charge levels of a defect pair", "host": "diamond", "formula": "C", "space_group": "Fd-3m", "defect": "Mg on a site of C next to Sn on a site of C", "symbol": "Mg_C–Sn_C", "method": "The defects' values and the gaps are calculated by DFT, and not measured. The main ones are the hybrid HSE06's, with r²SCAN's beside them where those were obtained. The program is the DFT code, a plane-wave PAW code, at 420 eV, with one mean-value k-point in each supercell. In every functional the cell is held at r²SCAN's lattice, and the host's sites and the distances between them are r²SCAN's. At each charge r²SCAN relaxed many starts in the small cell (sites, bonds made or broken, spins and random moves), and the best of those in the main cell. HSE06 then relaxed the best few at the charges that might be stable, with further starts where a carrier might settle on one atom. In the main cell the lowest states' energies add r²SCAN's change from that k-point to a 2×2×2 mesh. Charged cells have Kumagai and Oba's correction (Phys. Rev. B 89, 195205), by our own code, with the static permittivity. Band edges are the perfect crystal's in the same functional, a hybrid's from a coarse mesh plus r²SCAN's change to a fine one, and they aren't shifted to the measured gap. As a check of the size, r²SCAN's lowest structures were relaxed again in the large cell. There is no spin–orbit coupling, dispersion term or vibrational energy. Each run's spin is collinear and fixed. Open shells with no net spin were tried only on dangling bonds in a covalent crystal, or where some moments had turned over by themselves. Holes on separate anions were mostly tried only with parallel spins, so their net spin is undecided.", "known_error": "Against 60 measured levels of pairs, most of them in Si and none a deep one in an oxide, this method's HSE06 missed by 0.09 eV on average and by at most 0.42, so close levels or spins may be in the wrong order, and 14 of the 60 came out metastable or at or beyond a band's edge. Against 18 measured binding energies HSE06 missed by 0.21 eV on average and by at most 0.74, nearly always binding too strongly. Other functionals' values weren't checked against measurements. Levels in wide-gap oxides and nitrides are probably less sure, since they move with the share of exact exchange. The large cell moved about 95% of r²SCAN's levels and bindings by 0.09 eV or less, though it tends to move a layered host's further. Searching 61 defects again, with three times the random moves, found a lower state in HSE06 for 5 of them, by 0.2 to 0.5 eV, and at 7 of 183 stable charges.", "definitions": "The two parts are nearest neighbours of their kinds of site, and an interstitial lies beside its partner or on an atom beside it. A binding energy is the separate parts' energy less the pair's, so it's positive where they attract. At a fixed charge the parts share it in the cheapest way that their counted states allow, which may leave a hole (h⁺) or an electron (e⁻) to the crystal. At a given Fermi level each has its own stable charge, and electrons come and go at that level. A neutral defect is the lowest of its neutral state and its charged ones with their carriers given to the crystal, at the band's edge or self-trapped. Each charge has the lowest sites, shape and spin that were found for it, so a level may join states on unlike sites. Levels are thermodynamic. Stable charges, structures and unlabelled values are HSE06's. A level at or just beyond an edge is of a localised state, and may lie inside the real gap, above all where HSE06's is too narrow. Another functional's values are for the same charges, from its own valence band, and may lie outside its own gap. They're left out where no such state was obtained in it, or its lowest isn't counted. A state isn't counted if a carrier has over 30% of its weight spread on the far half of the atoms, so shallow, hydrogen-like levels are missing, and such a donor or acceptor shows as charged across the gap. Nor is one in which the host breaks down at an extreme charge, by joining its anions with more holes than the parts bring or by further atoms leaving their sites, though most that have a milder charge's shape do count, as do most pairs with v_O at +2. Such states weren't searched in full. A state's energy is its cell's less the perfect cell's, with its electrons exchanged at the valence band's top and no reservoir for its atoms. Its nearest atoms are in Å from its middle. An atom's moment is the spin in its share of the cell, which can be a neighbour's dangling bond's. A small v is a vacancy.", "notes_with_values_in_HSE06_unless_they_name_another_method": [], "band_gap_eV": {"HSE06": 5.3, "r2SCAN": 4.36}, "binding_energies": {"at_fixed_charge": [{"reaction": "Mg_C(+1) + Sn_C(0) + h⁺ → Mg_C–Sn_C(+2)", "binding_eV": {"HSE06": 4.88}}, {"reaction": "Mg_C(+1) + Sn_C(0) → Mg_C–Sn_C(+1)", "binding_eV": {"HSE06": 4.82, "r2SCAN": 4.9, "r2SCAN_in_the_large_cell": 4.91}}, {"reaction": "Mg_C(0) + Sn_C(0) → Mg_C–Sn_C(0)", "binding_eV": {"HSE06": 5.36, "r2SCAN": 5.28, "r2SCAN_in_the_large_cell": 5.28}}, {"reaction": "Mg_C(-1) + Sn_C(0) → Mg_C–Sn_C(-1)", "binding_eV": {"HSE06": 2.69, "r2SCAN": 2.87, "r2SCAN_in_the_large_cell": 2.93}}, {"reaction": "Mg_C(-2) + Sn_C(0) → Mg_C–Sn_C(-2)", "binding_eV": {"HSE06": 0.43, "r2SCAN": 0.72, "r2SCAN_in_the_large_cell": 0.78}}], "by_fermi_level_in_HSE06": [{"fermi_level": "the valence band's top", "reaction": "Mg_C(+1) + Sn_C(0) → Mg_C–Sn_C(+2) + e⁻", "binding_eV": {"HSE06": 4.88}}, {"fermi_level": "mid-gap", "reaction": "Mg_C(-1) + Sn_C(0) → Mg_C–Sn_C(0) + e⁻", "binding_eV": {"HSE06": 4.8}}, {"fermi_level": "the conduction band's bottom", "reaction": "Mg_C(-2) + Sn_C(0) → Mg_C–Sn_C(-2)", "binding_eV": {"HSE06": 0.43}}], "between_neutral_defects_in_HSE06": {"binding_eV": {"HSE06": 5.36}, "with_their_carriers_in_the_crystal": []}, "further_apart_in_r2SCAN": {"charge": -2, "about": "Some pairings beyond nearest neighbours, on the nearest pair's kinds of site, each relaxed once at its spin, with no search. A negative energy means that it's bound more strongly.", "pairings": [{"sites_apart_Å": 2.52, "energy_above_the_nearest_pair_eV": {"r2SCAN": 0.15}}, {"sites_apart_Å": 2.95, "energy_above_the_nearest_pair_eV": {"r2SCAN": 0.02}}, {"sites_apart_Å": 3.56, "energy_above_the_nearest_pair_eV": {"r2SCAN": 0.65}}]}}, "stable_charges_in_HSE06": [2, 1, 0, -1, -2], "charge_transition_levels": [{"transition": "(+2/+1)", "above_valence_band_eV": {"HSE06": 0.05, "r2SCAN": -0.25, "r2SCAN_in_the_large_cell": -0.21}, "below_conduction_band_in_HSE06_eV": 5.25}, {"transition": "(+1/0)", "above_valence_band_eV": {"HSE06": 0.78, "r2SCAN": 0.51, "r2SCAN_in_the_large_cell": 0.51}, "below_conduction_band_in_HSE06_eV": 4.52}, {"transition": "(0/-1)", "above_valence_band_eV": {"HSE06": 4.77, "r2SCAN": 4.09, "r2SCAN_in_the_large_cell": 4.04}, "below_conduction_band_in_HSE06_eV": 0.53}, {"transition": "(-1/-2)", "above_valence_band_eV": {"HSE06": 5.17, "r2SCAN": 4.65, "r2SCAN_in_the_large_cell": 4.65}, "below_conduction_band_in_HSE06_eV": 0.13}], "parts_alone": {"Mg_C": {"stable_charges_in_HSE06": [1, 0, -1, -2], "charge_transition_levels": [{"transition": "(+1/0)", "above_valence_band_eV": {"HSE06": 1.32, "r2SCAN": 0.88, "r2SCAN_in_the_large_cell": 0.88}, "below_conduction_band_in_HSE06_eV": 3.99}, {"transition": "(0/-1)", "above_valence_band_eV": {"HSE06": 2.1, "r2SCAN": 1.68, "r2SCAN_in_the_large_cell": 1.69}, "below_conduction_band_in_HSE06_eV": 3.2}, {"transition": "(-1/-2)", "above_valence_band_eV": {"HSE06": 2.92, "r2SCAN": 2.5, "r2SCAN_in_the_large_cell": 2.5}, "below_conduction_band_in_HSE06_eV": 2.38}]}, "Sn_C": {"stable_charges_in_HSE06": [0], "charge_transition_levels": []}}, "states": [{"method": "HSE06, with r²SCAN's change to the finer mesh in its energy", "charge": 3, "stable_for_fermi_levels_eV": null, "net_spin_μB": 1, "structure": "One Mg lies between the sites, with 9 C at 1.81 to 2.05 Å and 1 Sn at 2.25 Å. One Sn lies 0.53 Å from a 4-fold site of C, with 6 C at 2.02 to 2.28 Å and 1 Mg at 2.25 Å. A 4-fold site of C is empty, 1.23 Å from the Mg and 1.01 Å from the Sn. Those two atoms are 2.25 Å apart. Its largest moments, in μB, are 0.26 on C and 0.17 on C.", "energy_eV": {"HSE06": -7430.56}, "of_which_Kumagai_Oba_correction_eV": 3.271}, {"method": "HSE06, with r²SCAN's change to the finer mesh in its energy", "charge": 2, "stable_for_fermi_levels_eV": [0.0, 0.05], "net_spin_μB": 2, "structure": "One Sn lies 0.51 Å from a 4-fold site of C, with 6 C at 2.01 to 2.29 Å and 1 Mg at 2.25 Å. One Mg lies between the sites, with 9 C at 1.82 to 2.05 Å and 1 Sn at 2.25 Å. A 4-fold site of C is empty, 1.03 Å from the Sn and 1.22 Å from the Mg. Those two atoms are 2.25 Å apart. Its largest moments, in μB, are 0.26 on C, 0.24 on C, 0.24 on C, 0.18 on C, 0.17 on C and 0.17 on C.", "energy_eV": {"HSE06": -7431.559}, "of_which_Kumagai_Oba_correction_eV": 1.704, "nearest_atoms": ["Sn 0.63 -0.63 0.63", "Mg -0.67 0.67 -0.67", "C 1.17 0.94 -0.94", "C -0.94 -1.17 -0.94", "C -0.94 0.94 1.17", "C -1.82 -0.13 -1.82", "C 0.13 1.82 -1.82", "C -1.82 1.82 0.13", "C 1.95 0.13 1.95", "C -0.13 -1.95 1.95", "C 1.95 -1.95 -0.13", "C -2.70 0.84 -0.84", "C -0.84 2.70 -0.84", "C -0.84 0.84 -2.70"]}, {"method": "HSE06, with r²SCAN's change to the finer mesh in its energy", "charge": 1, "stable_for_fermi_levels_eV": [0.05, 0.78], "net_spin_μB": 1, "structure": "One Mg lies between the sites, with 9 C at 1.83 to 2.07 Å and 1 Sn at 2.25 Å. One Sn lies 0.48 Å from a 4-fold site of C, with 6 C at 1.98 to 2.31 Å and 1 Mg at 2.25 Å. A 4-fold site of C is empty, 1.19 Å from the Mg and 1.06 Å from the Sn. Those two atoms are 2.25 Å apart. Its largest moments, in μB, are 0.19 on C, 0.18 on C, 0.14 on C and 0.14 on C.", "energy_eV": {"HSE06": -7431.506}, "of_which_Kumagai_Oba_correction_eV": 0.566, "nearest_atoms": ["Mg 0.67 -0.67 0.66", "Sn -0.64 0.64 -0.63", "C 0.95 -0.95 -1.15", "C 0.95 1.16 0.96", "C -1.16 -0.95 0.96", "C 1.83 -1.83 -0.13", "C 1.83 0.12 1.83", "C -0.12 -1.83 1.83", "C -1.93 1.93 0.15", "C -1.92 -0.15 -1.94", "C 0.15 1.92 -1.94", "C 2.70 -0.85 0.85", "C 0.85 -2.70 0.85", "C 0.85 -0.85 2.70"]}, {"method": "HSE06, with r²SCAN's change to the finer mesh in its energy", "charge": 0, "stable_for_fermi_levels_eV": [0.78, 4.77], "net_spin_μB": 0, "structure": "One Mg lies between the sites, with 9 C at 1.84 to 2.07 Å and 1 Sn at 2.26 Å. One Sn lies 0.45 Å from a 4-fold site of C, with 6 C at 1.97 to 2.33 Å and 1 Mg at 2.26 Å. A 4-fold site of C is empty, 1.16 Å from the Mg and 1.09 Å from the Sn. Those two atoms are 2.26 Å apart.", "energy_eV": {"HSE06": -7430.722}, "of_which_Kumagai_Oba_correction_eV": 0, "nearest_atoms": ["Mg 0.66 -0.66 0.66", "Sn -0.64 0.65 -0.64", "C 0.96 1.14 0.96", "C -1.14 -0.96 0.96", "C 0.96 -0.96 -1.14", "C 1.84 0.11 1.84", "C -0.11 -1.84 1.84", "C 1.84 -1.84 -0.12", "C 0.17 1.92 -1.92", "C -1.92 -0.17 -1.92", "C -1.92 1.92 0.17", "C 2.71 -0.86 0.86", "C 0.86 -2.71 0.86", "C 0.86 -0.86 2.71"]}, {"method": "HSE06, with r²SCAN's change to the finer mesh in its energy", "charge": -1, "stable_for_fermi_levels_eV": [4.77, 5.17], "net_spin_μB": 1, "structure": "One Mg lies between the sites, with 9 C at 1.81 to 2.07 Å and 1 Sn at 2.30 Å. One Sn lies 0.53 Å from a 4-fold site of C, with 6 C at 1.99 to 2.31 Å and 1 Mg at 2.30 Å. A 4-fold site of C is empty, 1.29 Å from the Mg and 1.02 Å from the Sn. Those two atoms are 2.30 Å apart. Of the host's other atoms, these have drawn apart: C–C from 1.54 to 2.15 Å. Its largest moments, in μB, are 0.40 on C and 0.31 on C.", "energy_eV": {"HSE06": -7425.951}, "of_which_Kumagai_Oba_correction_eV": 0.009, "nearest_atoms": ["Mg 0.64 -0.66 0.76", "Sn -0.62 0.62 -0.68", "C 0.94 -0.93 -1.15", "C 0.98 1.17 0.90", "C -0.29 -1.97 1.60", "C -1.18 -0.99 0.84", "C 1.88 0.19 1.81", "C 1.80 -1.79 -0.17", "C 1.02 -0.68 2.72", "C -1.92 -0.13 -1.98", "C -1.91 1.93 0.08", "C 0.15 1.93 -1.97", "C 0.80 -2.71 0.77", "C 2.70 -0.82 0.81"]}, {"method": "HSE06, with r²SCAN's change to the finer mesh in its energy", "charge": -2, "stable_for_fermi_levels_eV": [5.17, 5.3], "net_spin_μB": 0, "structure": "One Mg lies between the sites, with 9 C at 1.80 to 2.25 Å and 1 Sn at 2.30 Å. One Sn lies 0.41 Å from a 4-fold site of C, with 6 C at 1.98 to 2.36 Å and 1 Mg at 2.30 Å. A 4-fold site of C is empty, 1.18 Å from the Mg and 1.13 Å from the Sn. Those two atoms are 2.30 Å apart. Of the host's other atoms, these have drawn apart: C–C from 1.54 to 2.43 Å.", "energy_eV": {"HSE06": -7420.777}, "of_which_Kumagai_Oba_correction_eV": 0.634, "nearest_atoms": ["Mg 0.72 -0.54 0.73", "Sn -0.68 0.62 -0.68", "C 0.68 1.26 0.68", "C 0.93 -1.06 -1.11", "C -1.11 -1.06 0.93", "C 2.00 -0.29 2.00", "C -0.12 -1.93 1.78", "C 1.78 -1.92 -0.11", "C -1.94 -0.25 -1.94", "C 0.12 1.86 -2.00", "C -1.99 1.86 0.12", "C 0.90 -1.02 2.71", "C 2.71 -1.02 0.90"]}, {"method": "HSE06, with r²SCAN's change to the finer mesh in its energy", "charge": -3, "stable_for_fermi_levels_eV": null, "net_spin_μB": 1, "structure": "One Mg lies between the sites, with 9 C at 1.83 to 2.19 Å and 1 Sn at 2.34 Å. One Sn lies 0.49 Å from a 4-fold site of C, with 6 C at 2.00 to 2.30 Å and 1 Mg at 2.34 Å. A 4-fold site of C is empty, 1.31 Å from the Mg and 1.05 Å from the Sn. Those two atoms are 2.34 Å apart. Of the host's other atoms, these have drawn apart: C–C from 1.54 to 2.21 Å and C–C from 1.54 to 2.35 Å. Its largest moments, in μB, are 0.26 on C, 0.21 on C and 0.13 on C.", "energy_eV": {"HSE06": -7414.23}, "of_which_Kumagai_Oba_correction_eV": 1.792}], "search": {"charges_tried": [-4, -3, -2, -1, 0, 1, 2, 3, 4], "r2SCAN_relaxations_in_the_small_cell": 409, "r2SCAN_relaxations_in_the_main_cell": 19, "HSE06_relaxations": 9}, "host_crystal": {"lattice": "relaxed in r²SCAN", "primitive_cell_Å": ["0.0000 1.7800 -1.7800", "-1.7800 -1.7800 0.0000", "0.0000 1.7800 1.7800"], "atoms_Å": ["C -1.3350 0.4450 -1.3350", "C -0.4450 1.3350 1.3350"], "static_permittivity_in_r2SCAN_xx_yy_zz": [5.8, 5.8, 5.8], "supercells": {"small": {"atoms": 96, "nearest_image_Å": 8.7}, "main": {"atoms": 216, "nearest_image_Å": 10.7, "matrix": [[-3, 0, 3], [-3, 0, -3], [-3, -6, -3]], "k_point": [0.23, -0.23, -0.25]}, "large": {"atoms": 512, "nearest_image_Å": 14.2}}}, "run_times": ["search of many r²SCAN relaxations, four at a time, in the small cell, 12 runs (96 atoms): 367 to 909 s each on 16 vCPUs (AMD EPYC).", "r²SCAN relaxation, in the main cell, 23 runs: 29 to 105 s each on 8 vCPUs (AMD EPYC, Intel Xeon).", "HSE06 band edges, in the primitive cell (2 atoms): 8 s on 32 vCPUs (AMD EPYC).", "r²SCAN band edges, in the primitive cell, 2 runs (2 atoms): 6 to 27 s each on 32 vCPUs (AMD EPYC).", "HSE06 relaxation, in the main cell, 10 runs: 4 to 10 s each on one H100.", "r²SCAN single point, in the main cell on 2×2×2 k-points, 20 runs: 36 to 105 s each on 16 vCPUs (AMD EPYC, Intel Xeon).", "r²SCAN single point, in the main cell, 7 runs: 26 to 68 s each on 8 vCPUs (AMD EPYC, Intel Xeon).", "r²SCAN relaxation, in the large cell: 44 s on 32 vCPUs (AMD EPYC).", "r²SCAN relaxation, in the large cell, 5 runs: 6 to 9 s each on one H100."]}